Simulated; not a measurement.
{"formula": "Hg6Si2O7", "space_group": "C2/m", "property": "lattice thermal conductivity", "of": {"temperature_K": 600}, "method": {"name": "the phonons' Boltzmann equation with three-phonon, four-phonon and isotope scattering, and wave-like tunnelling between branches, on forces from r²SCAN", "program": "The DFT code, phono3py 4.13 and FourPhonon 1.3, with our own scripts for the force constants", "known_error": "In our tests near 300 K, some in PBEsol, crystals that were too anharmonic for this method or had imaginary modes came out at 0.3 to 4 times the measured value."}, "notes": ["An element's sites are numbered in the order in which the structure lists them.", "Wavevectors q are in the reciprocal axes of the conventional cell.", "The values leave out spin–orbit coupling.", "The remaining notes are on the crystal's structure and ground state.", "The gap in r²SCAN is typically 20 to 30% too narrow, by our tests."], "caution": "Some of these results are doubtful; see the notes after them.", "values": {"conductivity_W_per_m_K": null}, "structure": {"cell": {"a": 11.818, "b": 7.634, "c": 6.1, "beta": 111.57}, "sites": [["Hg", "4i", 0.3853, 0, 0.9528], ["Hg", "8j", 0.116, 0.26, 0.5831], ["Si", "4i", 0.1474, 0, 0.1031], ["O", "2a", 0, 0, 0], ["O", "4i", 0.1944, 0, 0.8805], ["O", "8j", 0.1937, 0.1766, 0.262]], "relaxed_in": "r²SCAN", "starting_structure": "a measured one from the Crystallography Open Database"}, "ground_state": {"method": "r²SCAN", "program": "dft", "energy_above_hull_meV_per_atom": 0, "magnetic_order": "none"}, "notes_on_the_results": {"notes": ["The conductivity isn't settled, since at 600 K the calculated widths of its phonons are on average 11.0% of their frequencies, and we trust this perturbation theory only up to 8%. Without four-phonon scattering, whose calculated rates are unsure once they are so high, the mean width would be 5.8%. The fitted force constants give no imaginary phonon.", "The solution itself came to 0.86 W/(m K), as a mean over directions. That and the figures below may be far off, and count as no values. In our tests, crystals that were too anharmonic mostly came out at 0.4 to 0.9 times their measured conductivities, but CuI at 4 times. The force constants were fitted to the forces in 92 randomly displaced supercells, with Born charges found by perturbation theory with r²SCAN.", "By direction, the solution came to 1.42 W/(m K) along a, 0.55 along b and 0.49 along c, and its principal values are 0.49, 0.55 and 1.53. The lowest lies 3° from c.", "The heat capacity is 2.24 MJ/(m³ K). In displacements as large as classical thermal motion's, the cubic forces are 23% of the harmonic ones. The strongest bonds set that figure, which says little of a loosely held atom. Over all the modes, most of which carry little heat, the phonons' widths are on average 11.0% of their frequencies, and would be 5.8% without four-phonon scattering. Four-phonon collisions make 41% of the scattering of those that carry the heat.", "Half of the heat is carried by phonons below 33 cm⁻¹, and nine tenths below 182, in a spectrum that reaches 1141 and whose widest gap runs from 920 to 1119. Half is carried by free paths of over 3.7 nm, in modes that hold 1.4% of the heat capacity. Half is carried by phonons that are faster than 1.5 km/s, and half by those that live longer than 2.6 ps. These medians follow whichever modes still carry the heat, so more scattering can raise them. Those figures are of the mean over directions. In the worst one, half of the heat is carried by modes that hold 0.58% of the heat capacity, and the carriers' velocities have a median component that way of 0.93 km/s, and their lifetimes a median of 3.7 ps. In the best, those are 1.3%, 1.4 km/s and 2.1 ps.", "By frequency, in steps of 50 cm⁻¹ from zero, the shares of the heat are 63, 16, 3, 9, 1, 2, 0 and 1%, with 4% above 400. By branch, counted from the lowest at each wavevector, the first 6 carry 17, 23, 18, 2, 1 and 1%, and the other 39 together 38%.", "These are the 8 modes with the largest shares of the heat on this mesh of 490 wavevectors, each with its number of equivalent wavevectors, its frequency, speed and lifetime, and their joint share: branch 3 at q = (0, 0, 1/7), ×2, 24 cm⁻¹, 4.2 km/s, 10 ps, 5.1%; branch 3 at q = (1/5, 1/7, 0), ×4, 40 cm⁻¹, 4.8 km/s, 2.7 ps, 2.5%; branch 2 at q = (1/5, 0, 0), ×2, 10 cm⁻¹, 1.7 km/s, 36 ps, 2.2%; branch 1 at q = (1/5, 0, 0), ×2, 10 cm⁻¹, 1.5 km/s, 39 ps, 1.9%; branch 2 at q = (0, 1/7, 0), ×2, 11 cm⁻¹, 1.7 km/s, 28 ps, 1.9%; branch 2 at q = (0, 1/7, 1/7), ×4, 19 cm⁻¹, 2.0 km/s, 9.4 ps, 1.8%; branch 3 at q = (1/5, 1/7, −1/7), ×4, 30 cm⁻¹, 3.6 km/s, 2.9 ps, 1.7%; branch 3 at q = (0, 1/7, 1/7), ×4, 29 cm⁻¹, 3.0 km/s, 4.0 ps, 1.6%. The modes nearest Γ also stand for the longer waves that the mesh misses, so their shares, and those of the lowest frequencies, depend on the mesh. The four-phonon rates are sampled at random, so the lifetime and share of a mode that is scattered mostly that way can be far off.", "It would be 60% higher without four-phonon scattering, the same with one isotope of each element, and the same by relaxation times, which treat every collision as resisting the flow. Tunnelling between modes gives 44% of it, or 0.38 W/(m K), which is left out of the shares of the heat above. Our own correction for the longest sound waves, which phono3py's mesh samples poorly, gives 7% of the conductivity. In grains of 100 nm, whose walls scatter every phonon, it is 0.81 W/(m K), or 94% as much. That includes 0.38 W/(m K) of tunnelling, which was calculated again with the walls' scattering added to the modes' widths. Of the heat in those grains, tunnelling aside, half is carried below 39 cm⁻¹ and nine tenths below 187, and the lowest three branches carry 53%. With tunnelling, the conductivity within such a grain is 1.34 W/(m K) along a, 0.52 along b and 0.47 along c. Tunnelling isn't calculated again for the mean values without four-phonon scattering and with one isotope of each element, but is held at 0.38 W/(m K).", "By the fitted force constants, the lowest optical mode at Γ is 44 cm⁻¹, moving the atoms mostly along b, with 99% of its kinetic energy on Hg (69% on Hg1 and 29% on Hg2); and the lowest mode of the waves that double the cell, at q = (1, 0, 1/2), is 16 cm⁻¹, with 93% of its kinetic energy on Hg (48% on Hg2 and 45% on Hg1). Under 40 cm⁻¹ the fit can be off by tens of cm⁻¹, and can hide a weak instability. A mode can be low because its atoms are heavy, so these shares needn't show which atom is held most loosely.", "At 600 K its phonons are strongly damped. Heat then also shifts their frequencies, which is left out, and can change the value by a third or more.", "A separate calculation of its harmonic spectrum, by frozen waves, found no imaginary mode at its own wavevectors."]}, "run_times": {"this_property": ["Drawing of randomly displaced supercells: 2 s on 4 vCPUs (AMD EPYC).", "r²SCAN single point, 96 runs: from 9 s (45 atoms, 9 k-points) to 37 s (75 atoms, 16 k-points) on 16 vCPUs (AMD EPYC), summing to 31 min.", "r²SCAN DFPT permittivity and Born charges with their ground state (15 atoms, 60 k-points, further k-points of its own for the field's response): 83 s on 4 vCPUs (Intel Xeon).", "phono3py and FourPhonon, phonon Boltzmann transport with three-phonon scattering and randomly sampled four-phonon processes, after a fit of force constants to given forces (15 atoms, 490 three-phonon q-points): 6.6 min on 16 vCPUs (AMD EPYC).", "Together these used 10 vCPU-hours."]}}